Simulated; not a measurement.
{"formula": "W3Mo", "space_group": "Fm-3m", "property": "surface energy and work function", "of": {"face": "(1 1 1)", "terminations": ["Mo, with W at 0.91 Å beneath it as cut", "W, with W at 0.91 Å and W at 1.83 Å beneath it as cut"]}, "method": {"name": "r²SCAN on a slab", "program": "dft", "known_error": "In our r²SCAN tests, work functions were 0.2 eV too low on average and up to 0.7 (37 faces of 16 crystals), and five elements' mean surface energies within 21% of measurement; compounds' are untested."}, "notes": ["The surface stress is rough: in our test on one face of a metal, it went from 0.8 to 1.9 N/m with the mesh and the thickness.", "The cut breaks 40.4 W–Mo (2.74 to 3.16 Å) and 28.8 W–W (2.74 to 3.16 Å) bonds per nm², for the two new faces together.", "The slab's two sides differ, so its energy and stress are their means, and any pair of numbers is in the order of the terminations.", "The slab is bare and stoichiometric. A learned potential (PET-OMat) chose its cut and starting positions, from which r²SCAN relaxed it, with its middle held. A reconstruction may have been missed, and no other thickness was tried.", "The values leave out spin–orbit coupling."], "values": {"mean_surface_energy_J_per_m2": 3.63, "work_function_eV": [4.13, 4.23], "mean_tensile_surface_stress_averaged_over_directions_N_per_m": 2.2, "outer_atoms_move_out_from_slab_middle_A": [{"Mo": -0.25}, {"W": -0.28}]}, "structure": {"cell": {"a": 6.329}, "sites": [["W", "4a", 0, 0, 0], ["W", "8c", 0.25, 0.25, 0.25], ["Mo", "4b", 0.5, 0.5, 0.5]], "relaxed_in": "r²SCAN", "starting_structure": "a calculated one from the Open Quantum Materials Database", "slab": {"atoms": 16, "thickness_A": 14.6, "surface_cell": {"a": 4.48, "b": 4.48, "gamma": 120.0}}}, "ground_state": {"method": "r²SCAN", "program": "dft", "energy_above_hull_meV_per_atom": 2, "magnetic_order": "none"}, "notes_on_the_results": {"notes": ["Another cut of this face gives 3.75 J/m²."]}, "run_times": {"this_property": ["The learned potential PET-OMat, first guess at the structure, which DFT may not use (4 atoms): 11 s on 4 vCPUs (AMD EPYC).", "The learned potential PET-OMat, screening and relaxations of candidate slabs, 3 runs (at most 112 atoms): from 17 s (1 face) to 49 s (8 faces) on 16 vCPUs, summing to 1.8 min.", "r²SCAN relaxation in a fixed cell, 6 runs (cell with vacuum): from 18 s (16 atoms, 81 k-points, 6 steps) to 2.6 min (40 atoms, 45 k-points, 7 steps) on 16 vCPUs (AMD EPYC), summing to 5.6 min.", "r²SCAN single point, 8 runs: from 11 s (16 atoms, 169 k-points, cell with vacuum) to 2.0 min (40 atoms, 91 k-points, cell with vacuum) on 16 vCPUs (AMD EPYC), summing to 5.3 min.", "r²SCAN single point, 4 runs: from 26 s (4 atoms, 3,042 k-points) to 48 s (4 atoms, 3,393 k-points) on 4 vCPUs (AMD EPYC), summing to 2.5 min.", "Together these used 3.5 vCPU-hours.", "These runs were for 6 cuts of its faces together."]}}